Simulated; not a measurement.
{"formula": "SrP3", "space_group": "C2/m", "property": "effective masses", "method": {"name": "r²SCAN without spin–orbit coupling or phonons, as the bare bands' conductivity masses, averaged over each edge's carriers at 300 K", "program": "The DFT code and BoltzTraP2 26.3.1", "known_error": "In our tests against HSE06 with spin–orbit coupling, r²SCAN's mean masses were 8% off for the electrons of 12 semiconductors and 13% off for the holes of nine, which were mostly too light."}, "notes": ["A carrier's mass is the harmonic mean over directions.", "The distance to the next band is the least at one k-point, among the states within 0.1 eV of the edge."], "values": {"electron_mass_mₑ": 0.42, "electron_masses_by_direction_mₑ": {"along b": 0.21, "at 6° from the normal to the ab plane": 0.59, "at 6° from a": 1.3}, "electron_density_of_states_mass_mₑ": 0.58, "effective_density_of_conduction_states_at_300_K_per_cm3": 1.1e+19, "conduction_bottom_at": "Γ", "distance_to_the_next_conduction_band_eV": 0.45, "hole_mass_mₑ": 0.62, "hole_masses_by_direction_mₑ": {"along b": 0.25, "at 11° from the normal to the ab plane": 1.4, "at 11° from a": 11}, "hole_density_of_states_mass_mₑ": 1.9, "effective_density_of_valence_states_at_300_K_per_cm3": 6.6e+19, "valence_top_at": "Γ", "distance_to_the_next_valence_band_eV": 0.55}, "structure": {"cell": {"a": 11.533, "b": 7.442, "c": 8.612, "beta": 103.82}, "sites": [["Sr", "4i", 0.0423, 0, 0.2401], ["Sr", "4i", 0.2933, 0, 0.7234], ["P", "4i", 0.3275, 0, 0.3396], ["P", "4i", 0.4154, 0, 0.1338], ["P", "8j", 0.0976, 0.263, 0.5235], ["P", "8j", 0.1513, 0.2476, 0.987]], "relaxed_in": "r²SCAN", "starting_structure": "a calculated one from the Materials Project"}, "ground_state": {"method": "r²SCAN", "program": "dft", "energy_above_hull_meV_per_atom": 0, "magnetic_order": "none"}, "notes_on_the_results": {"notes": ["The remaining notes are on the crystal's structure and ground state.", "At its size, the gap in r²SCAN is typically 20 to 40% too narrow, by our tests, and can be under half the real one."]}, "run_times": {"this_property": ["r²SCAN single point with band energies, 6 runs (16 atoms, 72 k-points): from 8 s (bands at 46 k-points) to 18 s (bands at 252 k-points) on 16 vCPUs (AMD EPYC), summing to 85 s.", "BoltzTraP2, band interpolation and Boltzmann transport (16 atoms, 3 bands, 713 irreducible k-points): 15 s on 4 vCPUs (AMD EPYC).", "Together these used 24 vCPU-minutes."]}}